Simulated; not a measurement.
{"formula": "Pt8ZnB2", "space_group": "C2/m", "property": "orbital make-up of the electronic states", "method": {"name": "r²SCAN, with Löwdin's projections of the states", "program": "our DFT code", "known_error": "In our tests on 61 crystals, our DFT code and VASP agreed within 0.05 eV on a centre and 1 point on a share nine times in ten, but another choice of orbitals often changes a share by 10 to 60% of itself, and typically moves a centre by 0.1 eV, or by 0.3 for an early metal's d and 0.7 for a metal's p."}, "notes": ["Our DFT code projects the states on free atoms' orbitals, made orthogonal by Löwdin's method, and our own script averages over energy, so counts and shares are approximate.", "A shell's centre is the mean energy of the middle 80% of its filled states, over all its element's atoms, and its marks are the means around their 10% and 90% points. Its count includes its share of the bonds, so a formally empty shell has one too.", "In our tests against measurement (in arXiv:1505.05245 and arXiv:2007.11150), r²SCAN put the d states of Zn and Cd 1.6 to 3.2 eV too high.", "Energies are from the Fermi level, and states are counted down to −12 eV, or −17 for Zn 3d and B 2p. A shell may have gaps between its marks, so its centre is a mean and needn't be a level. Weight in a distant band can pull a mark far out, and the centre too.", "Densities of states are of both spins, and are converged to about 5%, except beside narrow peaks and in dips. Those at the Fermi level are averaged over about 0.1 eV, so beside a steep edge they take in its tail.", "The rest of the states lies in shells that aren't named, such as most elements' outer s, or in no orbital, as between the atoms. Most metals' empty p shells aren't projected on, so their neighbours' counts and shares take in part of that weight.", "These states are calculated without spin–orbit coupling, which would split Pt 5d."], "structure": {"cell": {"a": 13.723, "b": 4.173, "c": 5.815, "beta": 113.38}, "sites": [["Pt", "4i", 0.1037, 0, 0.6917], ["Pt", "4i", 0.1992, 0, 0.3515], ["Pt", "4i", 0.3248, 0, 0.9586], ["Pt", "4i", 0.4583, 0, 0.695], ["Zn", "2a", 0, 0, 0], ["B", "4i", 0.3445, 0, 0.328]], "relaxed_in": "r²SCAN", "starting_structure": "a calculated one from the Alexandria database"}, "values": {"filled_shells": {"Pt 5d": {"electrons_per_atom": 9.0, "centre_eV": -3.43, "lower_mark_eV": -6.3, "upper_mark_eV": -1.0}, "Zn 3d": {"electrons_per_atom": 10.0, "centre_eV": -7.25, "lower_mark_eV": -7.5, "upper_mark_eV": -6.1}, "B 2p": {"electrons_per_atom": 2.4, "centre_eV": -5.47, "lower_mark_eV": -7.6, "upper_mark_eV": -1.8}}, "states_at_the_fermi_level_per_eV_per_atom": 0.42, "mean_states_per_eV_per_atom_in_ranges_from_the_fermi_level": {"−1.5 to 0 eV": 0.87, "−0.3 to 0 eV": 0.5, "0 to 0.3 eV": 0.41, "0 to 1.5 eV": 0.34}, "shares_at_the_fermi_level_percent": {"Pt 5d": 74, "B 2p": 7, "the rest": 18}, "states_at_the_fermi_level_per_eV_per_atom_of_its_element": {"Pt 5d": 0.43, "Zn 3d": 0.011, "B 2p": 0.16}}, "ground_state": {"method": "r²SCAN", "program": "our DFT code", "energy_above_hull_meV_per_atom": 97, "magnetic_order": "none"}, "notes_on_the_results": {"notes": ["Within 1.5 eV of the Fermi level the density of states, per eV and atom and averaged over about 0.1 eV, is highest (1.28) at −1.30 eV. Within 1.5 eV of the Fermi level it is lowest (0.24) at +1.35 eV."]}, "run_times": {"this_property": ["Our DFT code, r²SCAN single point with density of states (11 atoms, 567 k-points, 3,468-point k-mesh for the density of states): 60 s on 16 vCPUs (AMD EPYC)."]}}